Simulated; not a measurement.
{"formula": "V4Mo3Sn", "space_group": "P4/mmm", "property": "Bader charges", "method": {"name": "r²SCAN, with Bader's analysis of the density", "program": "our DFT code", "known_error": "In our tests on over 100 crystals, our DFT code's and VASP's mean charges of an element differed by 0.01 e in the median, and by about 0.3 e at most, in perchlorates, where our DFT code's match a calculation with all the electrons."}, "notes": ["Sites are numbered by element in the order of the structure's list, and are given only where an element's atoms differ by 0.05 e or more.", "A Bader charge is not an oxidation state: in a salt it's usually smaller, and in an alloy it also counts how the atoms share the space.", "Our own script averages the atoms' charges, and gives any maximum of the density on a bond between two like atoms of a non-metal or metalloid to those atoms.", "Electrons between the atoms, as in an electride, count as an atom's unless the density has a maximum there.", "The values leave out spin–orbit coupling."], "values": {"mean_charges_e": {"V": 0.66, "Mo": -0.62, "Sn": -0.79}, "charges_of_unlike_sites_e": {"Mo1": -0.57, "Mo2": -0.56, "Mo3": -0.73}, "mean_basin_volumes_Å3": {"V": 11.1, "Mo": 18.3, "Sn": 20.6}}, "structure": {"cell": {"a": 4.392, "c": 6.214}, "sites": [["V", "4i", 0, 0.5, 0.2326], ["Mo", "1a", 0, 0, 0], ["Mo", "1b", 0, 0, 0.5], ["Mo", "1c", 0.5, 0.5, 0], ["Sn", "1d", 0.5, 0.5, 0.5]], "relaxed_in": "r²SCAN", "starting_structure": "a calculated one from the Alexandria database"}, "ground_state": {"method": "r²SCAN", "program": "our DFT code", "energy_above_hull_meV_per_atom": 61, "magnetic_order": "none"}, "run_times": {"this_property": ["Our DFT code, r²SCAN single point with Bader charges (8 atoms, 720 k-points): 29 s on 4 vCPUs (AMD EPYC)."]}}